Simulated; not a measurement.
{"reaction": "Hf(OSiMe3)4 → Hf(OSiMe3)3 + OSiMe3", "what": "Loss of OSiMe3 from tetrakis(trimethylsiloxo)hafnium as a radical, in the gas", "ligands": {"OSiMe3": "trimethylsiloxo"}, "about": "Each species is calculated as one uncharged molecule in vacuum, in its lowest form found, whatever its form in a real solid, liquid or vapour. Molecules are chosen to fill series, and some have never been made.", "series": ["Loss of OSiMe3 from M(OSiMe3)4 as a radical, in the gas", "Loss of X from HfX4 as a radical, in the gas", "Loss of OSiMe3 from Hf(OSiMe3)Z3 as a radical, in the gas"], "method": {"program": "The DFT code, in Gaussian basis sets, with all electrons and scalar relativity (X2C).", "structures": "Shapes, conformers and spins were searched with the learned potential OrbMol-v2. The lowest few of each spin were then relaxed in PBE0-D3(BJ), which also gave the harmonic vibrations. That used x2c-TZVPPall on C and H, and the energies' basis on other atoms.", "energies": "Single points on those structures, each with a search for lower electronic states, in x2c-TZVPPall (quadruple zeta from K on) with added diffuse functions, and with no counterpoise correction. Open shells are unrestricted, and so is a singlet where that lowers it. Each species has the spin that is lowest in ωB97M-V, which is the main method. ωB97M(2) is a double hybrid. Its second-order term can fail badly for a partly filled d shell, above all in the first row.", "thermal_terms": "An ideal gas at 1 bar, of rigid rotors with PBE0-D3(BJ)'s unscaled harmonic vibrations. The entropy of modes under about 100 cm⁻¹ is damped by Grimme's formula. Only one conformer counts, so entropies and free energies of floppy molecules are rough. All the methods share these terms, and the spin–orbit shift.", "charges_and_bond_orders": "Intrinsic charges and spin populations come from the DFT code's own form of intrinsic atomic orbitals, and bond orders are Wiberg–Mayer indices in similar orbitals.", "spin_orbit_coupling": "Its shift is that of self-consistent two-component PBE0, in a triple-zeta basis with spin–orbit core potentials on heavy atoms. A light degenerate radical has its first-order lowering instead, and a free F, Cl or Br atom has its hydride's shift plus that lowering (an atom's from the DFT code's built-in PBE atom)."}, "check_against_measurements": "This reaction counts as unchecked, as the check had too few cases like it. On 30 measured transition metals' bond enthalpies (nearly all to F, Cl or methyl, and none of them to Zr or Hf), ωB97M-V is off by a mean of 18 kJ/mol (4.8%), and passes the marks that were set beforehand.", "check_of_the_search": "Of 139 random reactions that were searched again, with 2.5 times the effort and other random starts, 0 of 263 species and 2 of 32 saddles came out over 4 kJ/mol lower. The largest fall in a barrier was 41 kJ/mol (13%). The reaction enthalpies moved by a mean of 0.1 kJ/mol (0.04%). That leaves out 1 whose repeat hadn't ended.", "products_less_reactants": {"enthalpy_at_298_K_kJ_per_mol": {"ωB97M-V": 584.0, "PBE0-D3(BJ)": 567.2, "r²SCAN-D4": 558.8, "ωB97M(2)": 585.2}, "agreement": "The 4 values agree on its sign. They span 26 kJ/mol, or 5% of ωB97M-V's.", "its_parts_kJ_per_mol": {"ωB97M-V electronic energy": 592.2, "spin–orbit shift": -0.8, "PBE0-D3(BJ) zero-point energy": -8.0, "heating to 298 K": 0.5}, "PBE0-D3(BJ)_entropy_at_298_K_J_per_mol_K": 216, "ωB97M-V_Gibbs_energy_at_1_bar_kJ_per_mol": {"298 K": 520, "500 K": 473, "700 K": 428}, "D3(BJ)_dispersion's_part_of_PBE0's_value_kJ_per_mol": 26.4}, "the_broken_bond_in_PBE0-D3(BJ)": {"ligand": "OSiMe3", "distances_Å": {"Hf–O": 1.931}, "bond_order": 0.95, "relaxed_force_constant_N_per_m": 381, "ligand's_intrinsic_charge_e": -0.4, "ligand's_Bader_charge_e": -0.68, "electronic_energy_to_part_the_unrelaxed_fragments_kJ_per_mol": 592, "their_relaxation_afterwards_kJ_per_mol": {"the rest": -12, "the ligand": -5}}, "ceilings_on_the_rate": {"method": "A rough ceiling, as no path was searched: the equilibrium constant, times the rate at which the two products would rejoin if every collision of hard spheres 5 Å across did so, and at most kT/h. A barrier to rejoining, a change of spin or the need to line up makes the real rate lower, perhaps by powers of ten. It's the forward rate alone, in the high-pressure limit, so a small molecule at a reactor's pressure can be far slower, and a surface far faster. The rates aren't checked against measurements, and an error of 10 kJ/mol changes one 8-fold at 300 °C. The methods share their entropies, whose error can be tenfold too, and isn't in the spread.", "200 °C": {"log10_of_the_rate_per_s": {"ωB97M-V": -43.3, "PBE0-D3(BJ)": -41.4, "r²SCAN-D4": -40.5, "ωB97M(2)": -43.4}, "spread_across_methods_in_powers_of_ten": 2.9, "in_ωB97M-V": {"set_by": "the products' parting", "ΔH_kJ_per_mol": 582, "log10_of_the_prefactor_of_exp(−ΔH/RT)_per_s": 21.0}}, "300 °C": {"log10_of_the_rate_per_s": {"ωB97M-V": -32.0, "PBE0-D3(BJ)": -30.5, "r²SCAN-D4": -29.7, "ωB97M(2)": -32.1}, "spread_across_methods_in_powers_of_ten": 2.4, "in_ωB97M-V": {"set_by": "the products' parting", "ΔH_kJ_per_mol": 581, "log10_of_the_prefactor_of_exp(−ΔH/RT)_per_s": 20.9}}, "400 °C": {"log10_of_the_rate_per_s": {"ωB97M-V": -24.1, "PBE0-D3(BJ)": -22.8, "r²SCAN-D4": -22.1, "ωB97M(2)": -24.2}, "spread_across_methods_in_powers_of_ten": 2.0, "in_ωB97M-V": {"set_by": "the products' parting", "ΔH_kJ_per_mol": 579, "log10_of_the_prefactor_of_exp(−ΔH/RT)_per_s": 20.9}}}, "species": [{"species": "Hf(OSiMe3)4", "name": "tetrakis(trimethylsiloxo)hafnium", "formula": "C12H36HfO4Si4", "spin": "singlet", "starts_relaxed": {"by the learned potential": 48, "by DFT, until clearly higher": 2}, "in_PBE0-D3(BJ)": {"bonds_to_the_centre": [{"ligand": "OSiMe3", "count": 4, "distances_Å": {"Hf–O": 1.929}, "bond_order": 0.95, "relaxed_force_constant_N_per_m": 375, "ligand's_intrinsic_charge_e": -0.41}], "angles_degrees": {"O–Hf–O": [108, 111]}, "centre's_charge_e": {"intrinsic": 1.63, "Bader": 2.7}, "dipole_moment_D": 0.6, "highest_filled_level_eV": -7.83, "orbital_gap_eV": 7.34, "zero_point_energy_kJ_per_mol": 1207.6, "entropy_at_298_K_J_per_mol_K": 977, "strongest_harmonic_infrared_bands_[cm⁻¹,km/mol]": [[858, 713], [863, 282], [964, 1826], [978, 1634], [1274, 489]], "atoms_Å": "Hf 0.000 0.000 0.000; C -4.012 1.167 0.596; Si -3.129 1.231 -1.051; C -3.969 0.097 -2.273; C -3.093 2.982 -1.695; O -1.583 0.718 -0.836; H -4.023 0.150 0.994; H -3.519 1.811 1.329; H -5.049 1.500 0.504; H -3.451 0.108 -3.235; H -3.975 -0.933 -1.907; H -5.005 0.397 -2.446; H -2.590 3.645 -0.986; H -4.103 3.367 -1.856; H -2.556 3.038 -2.644; C 2.383 1.461 -3.571; Si 2.816 0.297 -2.176; C 3.165 -1.412 -2.844; C 4.295 0.937 -1.232; O 1.536 0.207 -1.152; H 1.505 1.107 -4.115; H 3.207 1.549 -4.284; H 2.161 2.461 -3.190; H 2.301 -1.804 -3.386; H 4.016 -1.403 -3.531; H 3.395 -2.107 -2.034; H 4.548 0.270 -0.405; H 5.172 1.019 -1.879; H 4.092 1.926 -0.815; C -0.937 -4.518 -0.458; Si -1.031 -3.248 0.907; C -0.127 -3.849 2.426; C -2.815 -2.875 1.325; O -0.319 -1.863 0.386; H -1.392 -5.463 -0.153; H -1.458 -4.167 -1.351; H 0.101 -4.717 -0.732; H -0.162 -3.102 3.222; H 0.923 -4.049 2.200; H -0.569 -4.771 2.812; H -2.880 -2.128 2.121; H -3.342 -3.770 1.664; H -3.346 -2.486 0.452; C -0.742 3.217 3.043; Si -0.101 1.468 3.181; C -1.416 0.356 3.912; C 1.443 1.417 4.227; O 0.262 0.924 1.675; H 0.012 3.874 2.605; H -1.012 3.620 4.022; H -1.631 3.258 2.409; H -2.326 0.377 3.307; H -1.067 -0.678 3.960; H -1.683 0.665 4.925; H 1.248 1.779 5.240; H 1.828 0.397 4.303; H 2.228 2.040 3.793"}}, {"species": "Hf(OSiMe3)3", "name": "tris(trimethylsiloxo)hafnium", "formula": "C9H27HfO3Si3", "spin": "doublet", "⟨S²⟩_in_ωB97M-V": 0.751, "starts_relaxed": {"by the learned potential": 48, "by DFT, until clearly higher": 2}, "in_PBE0-D3(BJ)": {"bonds_to_the_centre": [{"ligand": "OSiMe3", "count": 3, "distances_Å": {"Hf–O": 1.923}, "bond_order": 0.98, "relaxed_force_constant_N_per_m": 385, "ligand's_intrinsic_charge_e": -0.4}], "angles_degrees": {"O–Hf–O": [118, 120]}, "centre's_charge_e": {"intrinsic": 1.21, "Bader": 2.09}, "centre's_intrinsic_spin_population": 1.02, "dipole_moment_D": 0.51, "highest_filled_level_eV": -4.7, "orbital_gap_eV": 3.19, "zero_point_energy_kJ_per_mol": 904.2, "entropy_at_298_K_J_per_mol_K": 826, "strongest_harmonic_infrared_bands_[cm⁻¹,km/mol]": [[765, 129], [860, 797], [969, 2644], [1274, 381], [3129, 202]], "atoms_Å": "Hf 0.000 0.000 0.000; C 0.942 -3.308 -2.956; Si 0.220 -1.599 -3.168; C 1.403 -0.507 -4.117; C -1.426 -1.690 -4.044; O -0.014 -0.940 -1.677; H 1.114 -3.788 -3.923; H 0.268 -3.946 -2.380; H 1.897 -3.265 -2.428; H 1.586 -0.896 -5.121; H 2.365 -0.438 -3.604; H 1.003 0.505 -4.217; H -2.132 -2.306 -3.483; H -1.318 -2.125 -5.040; H -1.863 -0.695 -4.156; C 0.281 -3.616 2.594; Si -0.262 -1.880 3.019; C -2.004 -1.889 3.689; C 0.908 -1.121 4.261; O -0.235 -0.972 1.646; H -0.385 -4.062 1.852; H 1.293 -3.618 2.182; H 0.277 -4.259 3.478; H -2.070 -2.482 4.604; H -2.339 -0.875 3.919; H -2.699 -2.315 2.961; H 0.923 -1.693 5.191; H 1.928 -1.091 3.869; H 0.611 -0.097 4.501; C 0.384 4.603 0.459; Si 1.445 3.233 -0.235; C 3.107 3.202 0.616; C 1.664 3.449 -2.078; O 0.691 1.795 0.038; H -0.598 4.614 -0.018; H 0.847 5.580 0.300; H 0.234 4.473 1.533; H 3.730 2.394 0.225; H 2.991 3.046 1.691; H 3.645 4.141 0.468; H 0.697 3.455 -2.587; H 2.171 4.389 -2.311; H 2.259 2.635 -2.498"}}, {"species": "OSiMe3", "name": "trimethylsiloxyl radical", "formula": "C3H9OSi", "smiles": "C[Si](C)(C)[O]", "spin": "doublet", "⟨S²⟩_in_ωB97M-V": 0.754}], "run_times": ["search over shapes, conformers and spins, with the learned potential OrbMol-v2, 3 runs (14 to 57 atoms): 21 to 853 s each on 4 vCPUs (AMD EPYC).", "PBE0-D3(BJ) relaxations and vibrations, in the DFT code (57 atoms): 994 s on 32 vCPUs (AMD EPYC).", "single points in four functionals, with PBE0's charges and bond orders, in the DFT code (57 atoms): 465 s on 32 vCPUs (AMD EPYC).", "PBE0-D3(BJ) relaxations and vibrations, in the DFT code (43 atoms): 7,180 s on 16 vCPUs (AMD EPYC).", "single points in four functionals, with PBE0's charges and bond orders, in the DFT code (43 atoms): 736 s on 16 vCPUs (AMD EPYC).", "PBE0-D3(BJ) relaxations and vibrations, in the DFT code (14 atoms): 65 s on 4 vCPUs (AMD EPYC).", "single points in four functionals, with PBE0's charges and bond orders, in the DFT code (14 atoms): 90 s on 4 vCPUs (AMD EPYC).", "PBE0 single points without and with spin–orbit coupling, in the DFT code (57 atoms): 40 s on 32 vCPUs (AMD EPYC).", "PBE0 single points without and with spin–orbit coupling, in the DFT code (43 atoms): 462 s on 16 vCPUs (AMD EPYC).", "PBE0 single points without and with spin–orbit coupling, in the DFT code (14 atoms): 49 s on 4 vCPUs (AMD EPYC).", "PBE0-D3(BJ) single points of the two unrelaxed fragments, in the DFT code (43 atoms): 69 s on 16 vCPUs (AMD EPYC)."]}